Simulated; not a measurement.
{"formula": "C16H11N2OP", "space_group": "P-1", "property": "refractive index and optical absorption", "method": {"name": "r²SCAN+rVV10 by independent particles, moved to HSE06's gap, without excitons, local fields, phonons or spin–orbit coupling", "program": "dft", "known_error": "In our tests on three crystals of molecules or rare-gas atoms the refractive index was 6 to 9% too high, partly because their relaxed cells are denser than the measured ones."}, "notes": ["Local fields, which are strong in a molecule or a molecular ion, would lower the index most along its bonds, and can halve the birefringence, though they hardly changed a carbonate's.", "The onsets rest on HSE06's gap, which is too narrow in such crystals, and leave out excitons, which lower a real edge and so take back much of that error, or reverse it. In our two tests, that gap lay 0.3 and 0.4 eV above the measured edge of absorption.", "Coordinates of k are in the reciprocal axes of the conventional cell.", "The remaining notes are on the crystal's structure and ground state.", "In a crystal of molecules, the gap in r²SCAN+rVV10 was typically 35 to 45% narrower than by G₀W₀ in our tests."], "values": {"refractive_index_at_long_wavelengths": 1.86, "electronic_permittivity": 3.44, "refractive_index_at_589_nm": 1.92, "refractive_index_at_589_nm_by_polarisation": {"at 21° from a": 1.71, "at 42° from c": 1.94, "at 48° from c": 2.08}, "birefringence_at_long_wavelengths": 0.329, "birefringence_at_589_nm": 0.375, "abbe_number": 19, "onset_of_direct_absorption_at_1_per_μm_eV": 4.14, "onset_above_band_gap_eV": 0.2, "onset_of_direct_absorption_at_10_per_μm_eV": 4.37, "direct_absorption_at_589_nm_per_μm": 0, "efficiency_of_an_ideal_solar_cell_0.5_μm_thick_by_direct_absorption_percent": 0.0}, "structure": {"cell": {"a": 7.412, "b": 9.492, "c": 9.884, "alpha": 88.56, "beta": 72.66, "gamma": 68.55}, "sites": [["C", "2i", 0.0021, 0.2005, 0.0414], ["C", "2i", 0.0861, 0.6764, 0.0286], ["C", "2i", 0.1302, 0.1402, 0.5274], ["C", "2i", 0.1449, 0.2775, 0.4848], ["C", "2i", 0.1856, 0.6716, 0.7374], ["C", "2i", 0.2295, 0.5448, 0.9459], ["C", "2i", 0.2231, 0.0655, 0.6258], ["C", "2i", 0.2526, 0.3408, 0.5398], ["C", "2i", 0.2791, 0.542, 0.7972], ["C", "2i", 0.3374, 0.3727, 0.1341], ["C", "2i", 0.3292, 0.1292, 0.6834], ["C", "2i", 0.3451, 0.4029, 0.995], ["C", "2i", 0.3439, 0.267, 0.6407], ["C", "2i", 0.3978, 0.848, 0.0835], ["C", "2i", 0.4659, 0.2303, 0.1551], ["C", "2i", 0.4807, 0.2901, 0.8838], ["H", "2i", 0.0436, 0.6856, 0.1438], ["H", "2i", 0.0435, 0.0939, 0.4838], ["H", "2i", 0.0707, 0.3353, 0.4088], ["H", "2i", 0.117, 0.0956, 0.9809], ["H", "2i", 0.2256, 0.6751, 0.6225], ["H", "2i", 0.208, 0.9601, 0.6613], ["H", "2i", 0.24, 0.4569, 0.2237], ["H", "2i", 0.2664, 0.4466, 0.5037], ["H", "2i", 0.2884, 0.9381, 0.1658], ["H", "2i", 0.3951, 0.073, 0.7639], ["H", "2i", 0.4658, 0.2024, 0.2623], ["P", "2i", 0.471, 0.3598, 0.7133], ["O", "2i", 0.336, 0.6381, 0.3883], ["N", "2i", 0.0454, 0.7987, 0.8168], ["N", "2i", 0.4057, 0.8779, 0.9493]], "relaxed_in": "r²SCAN+rVV10", "starting_structure": "a measured one from the Crystallography Open Database"}, "ground_state": {"method": "r²SCAN+rVV10", "program": "dft", "energy_above_hull_meV_per_atom": 241, "magnetic_order": "none"}, "notes_on_the_results": {"notes": ["Every transition is moved up by 0.95 eV, which makes the least direct gap 3.95 eV, as in HSE06. That is also its band gap, to within 0.02 eV.", "The transition across r²SCAN+rVV10's least direct gap, at the zone-boundary point k = (0.5, 0, 0), is forbidden or nearly so: its Kane energy 2|p|²/m is under 0.01 eV. The first transition at that point whose mean Kane energy is 1 eV or more lies 1.14 eV higher.", "Some polarisation reaches 1 per μm at 3.96 eV, and at 4.25 eV all of them do, a spread of 0.29 eV. The first polarisation lies at 27° from c and the last at 41° from a, 90° apart. In between, the strongest absorption falls back to 1.5 per μm, at 4.12 eV.", "Up to 11 eV, the mean ε₂, smoothed by 0.1 eV, has peaks of 4.1 at 4.8 eV, 4.0 at 5.2 eV, 5.2 at 6.2 eV and 1.1 at 9.6 eV.", "The remaining notes are on the crystal's structure and ground state.", "Its volume ends 6% smaller than in the measured structure from which it began. The calculation leaves out thermal and zero-point expansion."]}, "run_times": {"this_property": ["HSE06 single point with band energies (62 atoms, 18 k-points, bands at 6 k-points): 32 s on 32 vCPUs (AMD EPYC).", "r²SCAN+rVV10 single point with independent-particle optics (62 atoms, 36 k-points, 245 bands, k·p interpolation between the k-points): 45 s on 16 vCPUs (AMD EPYC).", "r²SCAN+rVV10 single point with independent-particle optics (62 atoms, 36 k-points, 1 k-point for the optics, 87 empty bands): 38 s on 16 vCPUs (AMD EPYC).", "Together these used 39 vCPU-minutes."]}}